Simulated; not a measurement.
{"material": "amorphous Ga₀.₉Si₀.₁O₁.₅₅ on monolayer MoS₂", "family": "amorphous insulators on monolayer channels", "design": {"channel": "MoS2", "host": "Ga", "guest": "Si", "share": 0.1, "nitrogen": 0}, "what": "one cell of amorphous Ga₀.₉Si₀.₁O₁.₅₅", "formula": "Ga44O76Si5", "method": "Quenched from the melt with the learned potential PET-MAD, which also gave the vibrations, and relaxed with its cell in r²SCAN (our DFT code). The gap with vibrations is from one snapshot, so its difference from the gap at rest is noisy. A gap is at Γ. It passes over one filled level for every 20 anions, and up to as many empty ones that are spread over fewer than ten atoms. The optical permittivity is from r²SCAN in VASP.", "check_against_measurements": {"summary": "This method failed its check, against 20 barriers for holes by photoemission on MoS₂ and WS₂ of one or more layers. A change of insulator was 1.31 eV off (root mean square), where 0.5 was allowed and predicting no change gives 1.28. The values were 1.0 eV off, and the worst, one each of TiO₂ and ZnO, 2.5 eV. Three changes of channel on silica were 0.95 eV off, against 0.57. Six conduction edges by internal photoemission were from 0.4 eV too low to 1.4 eV too high. These figures are from before hydrogen was tethered to the anions in the melt. The channel's gap, which the barrier for electrons subtracts, is unchecked, as are the density, the permittivity and the bonds.", "properties": {}}, "caveats": ["By our own rule, a cell is partly crystallised if its cations' strongest Bragg peak is over half a perfect crystal's. Glassy ones have 0.15 to 0.4 of it, and some lie between.", "The hybrid's gaps of these glasses can miss those of real films by about 2 eV either way. Silica's is 9.9 eV against a measured 8.9 (Afanas'ev and Stesmans, 2000)."], "quench_ps": 14.7, "partly_crystallised": false, "density_g_cm3": 4.433, "optical_permittivity_zz": 3.065, "gap_ev": {"r2scan": 2.964, "hse06": 4.127, "dielectric_dependent_pbe0": 5.65, "dielectric_dependent_pbe0_with_vibrations": 5.488}, "cations": {"Ga": {"anions_around": 4.409, "median_bond_angstrom": 1.883}, "Si": {"anions_around": 4.0, "median_bond_angstrom": 1.627}}, "largest_force_left_ev_angstrom": 0.064, "structure_from_learned_potential": {"lattice_angstrom": [[11.854, 0.0, 0.0], [0.0, 11.854, 0.0], [0.0, 0.0, 11.854]], "sites_fractional": [["Ga", 0.5444, 0.1271, 0.6815], ["O", 0.5478, 0.2569, 0.2943], ["O", 0.7741, 0.918, 0.3684], ["O", 0.4916, 0.3785, 0.0811], ["Ga", 0.8068, 0.4817, 0.32], ["Ga", 0.1047, 0.5708, 0.1373], ["O", 0.4755, 0.2329, 0.598], ["Ga", 0.1293, 0.294, 0.4553], ["Ga", 0.0338, 0.7436, 0.6], ["Ga", 0.7033, 0.2573, 0.3208], ["Ga", 0.5218, 0.2363, 0.0237], ["O", 0.0067, 0.0546, 0.3903], ["O", 0.733, 0.1337, 0.4189], ["O", 0.3238, 0.1358, 0.2327], ["O", 0.1251, 0.2345, 0.3107], ["Ga", 0.6583, 0.456, 0.7904], ["Ga", 0.248, 0.277, 0.2237], ["O", 0.0439, 0.3022, 0.913], ["Ga", 0.4772, 0.1263, 0.2459], ["Ga", 0.5367, 0.474, 0.526], ["O", 0.5125, 0.6267, 0.5585], ["Ga", 0.8025, 0.1019, 0.0943], ["O", 0.0964, 0.4054, 0.1423], ["O", 0.0501, 0.0246, 0.95], ["O", 0.6383, 0.0457, 0.5786], ["O", 0.7599, 0.7064, 0.5558], ["O", 0.1283, 0.6474, 0.2827], ["Si", 0.9209, 0.7193, 0.1294], ["O", 0.1523, 0.815, 0.6639], ["O", 0.9161, 0.3774, 0.2725], ["O", 0.9509, 0.6988, 0.7266], ["O", 0.3435, 0.8193, 0.7863], ["O", 0.6384, 0.128, 0.7988], ["Ga", 0.7305, 0.3779, 0.0789], ["O", 0.6295, 0.8094, 0.1894], ["O", 0.9512, 0.5898, 0.1484], ["O", 0.688, 0.4261, 0.2194], ["O", 0.5082, 0.1043, 0.0966], ["O", 0.9175, 0.5725, 0.3936], ["Ga", 0.2586, 0.0841, 0.0957], ["Ga", 0.043, 0.107, 0.2555], ["O", 0.3455, 0.3893, 0.2606], ["O", 0.6656, 0.2738, 0.984], ["Ga", 0.3324, 0.464, 0.3958], ["Ga", 0.6119, 0.7452, 0.5762], ["Ga", 0.514, 0.4112, 0.2362], ["Si", 0.2391, 0.7418, 0.7383], ["Ga", 0.3885, 0.3461, 0.8417], ["Ga", 0.4193, 0.0408, 0.8983], ["Ga", 0.036, 0.6139, 0.848], ["O", 0.5485, 0.8055, 0.7075], ["O", 0.1146, 0.5365, 0.9772], ["O", 0.423, 0.6358, 0.9315], ["O", 0.359, 0.8194, 0.2706], ["O", 0.2629, 0.2405, 0.5114], ["O", 0.2929, 0.0102, 0.9724], ["Ga", 0.2794, 0.6913, 0.2594], ["O", 0.8111, 0.7385, 0.051], ["O", 0.863, 0.4887, 0.6203], ["Ga", 0.9142, 0.9544, 0.4476], ["Ga", 0.7775, 0.3692, 0.5734], ["O", 0.5065, 0.4813, 0.3762], ["O", 0.3693, 0.8394, 0.5308], ["O", 0.0772, 0.5976, 0.5538], ["O", 0.5129, 0.5752, 0.1604], ["Ga", 0.9268, 0.4152, 0.8857], ["Ga", 0.7802, 0.8929, 0.2113], ["O", 0.2251, 0.2425, 0.0699], ["Ga", 0.3646, 0.6762, 0.5378], ["Ga", 0.5175, 0.5201, 0.0036], ["O", 0.0155, 0.3329, 0.5474], ["O", 0.8857, 0.382, 0.0479], ["O", 0.8478, 0.1459, 0.9493], ["O", 0.7116, 0.9742, 0.0919], ["Si", 0.7626, 0.1131, 0.5558], ["O", 0.434, 0.2051, 0.8986], ["Ga", 0.2715, 0.5938, 0.9588], ["O", 0.6261, 0.7397, 0.9449], ["Ga", 0.4371, 0.8734, 0.3864], ["Ga", 0.034, 0.941, 0.075], ["O", 0.7217, 0.6259, 0.3313], ["Si", 0.3533, 0.2944, 0.596], ["Si", 0.9697, 0.3452, 0.1551], ["O", 0.7905, 0.3624, 0.8165], ["O", 0.7788, 0.2262, 0.6263], ["Ga", 0.8203, 0.6269, 0.6776], ["O", 0.708, 0.6056, 0.782], ["Ga", 0.4216, 0.8926, 0.6699], ["Ga", 0.0743, 0.5621, 0.3999], ["O", 0.0391, 0.4729, 0.7749], ["Ga", 0.8418, 0.7119, 0.4028], ["O", 0.3847, 0.423, 0.5432], ["Ga", 0.4929, 0.7655, 0.8607], ["O", 0.1801, 0.6864, 0.8506], ["O", 0.2932, 0.6401, 0.6656], ["O", 0.3223, 0.6225, 0.3998], ["O", 0.8811, 0.7768, 0.251], ["Ga", 0.0034, 0.1642, 0.9694], ["O", 0.173, 0.4412, 0.4069], ["O", 0.8958, 0.5717, 0.9068], ["Ga", 0.6181, 0.6607, 0.2249], ["O", 0.5781, 0.8385, 0.4549], ["O", 0.7583, 0.2186, 0.1812], ["O", 0.5043, 0.9105, 0.9355], ["O", 0.5181, 0.4357, 0.8526], ["Ga", 0.1646, 0.3696, 0.9913], ["O", 0.9902, 0.208, 0.1319], ["O", 0.3046, 0.3161, 0.7206], ["O", 0.5082, 0.0122, 0.3501], ["Ga", 0.754, 0.6411, 0.9411], ["O", 0.856, 0.0185, 0.5746], ["O", 0.0288, 0.7882, 0.0789], ["Ga", 0.614, 0.867, 0.0379], ["O", 0.639, 0.4272, 0.6318], ["O", 0.955, 0.8038, 0.479], ["O", 0.6785, 0.5103, 0.9917], ["O", 0.7433, 0.3745, 0.4229], ["Ga", 0.6425, 0.9839, 0.4266], ["O", 0.1371, 0.015, 0.1693], ["Ga", 0.7415, 0.2166, 0.8588], ["Ga", 0.0205, 0.4637, 0.6232], ["O", 0.9077, 0.0003, 0.1644], ["O", 0.297, 0.433, 0.9356], ["O", 0.4298, 0.0312, 0.7334], ["O", 0.2565, 0.6237, 0.1165]]}, "structure_after_r2scan": {"lattice_angstrom": [[12.108, -0.026, -0.253], [-0.026, 11.725, 0.125], [-0.253, 0.125, 11.68]], "sites_fractional": [["Ga", 0.5437, 0.1237, 0.6824], ["O", 0.5505, 0.2577, 0.2918], ["O", 0.7728, 0.9167, 0.3682], ["O", 0.4937, 0.3761, 0.0765], ["Ga", 0.8139, 0.477, 0.3247], ["Ga", 0.1037, 0.5733, 0.1376], ["O", 0.4769, 0.236, 0.5993], ["Ga", 0.1328, 0.2961, 0.4552], ["Ga", 0.0361, 0.7442, 0.599], ["Ga", 0.7041, 0.2584, 0.32], ["Ga", 0.528, 0.2346, 0.0194], ["O", 0.0018, 0.0582, 0.3957], ["O", 0.7292, 0.1318, 0.4231], ["O", 0.3265, 0.1338, 0.2284], ["O", 0.1309, 0.2306, 0.3121], ["Ga", 0.6542, 0.4605, 0.7963], ["Ga", 0.248, 0.2732, 0.2238], ["O", 0.0359, 0.3046, 0.913], ["Ga", 0.4768, 0.1273, 0.2421], ["Ga", 0.5366, 0.474, 0.5251], ["O", 0.5144, 0.6255, 0.5632], ["Ga", 0.8041, 0.1017, 0.0951], ["O", 0.0954, 0.4055, 0.1441], ["O", 0.051, 0.0269, 0.953], ["O", 0.6369, 0.0419, 0.5829], ["O", 0.7597, 0.709, 0.5584], ["O", 0.1286, 0.6543, 0.282], ["Si", 0.9203, 0.718, 0.1302], ["O", 0.1561, 0.8168, 0.6575], ["O", 0.922, 0.3757, 0.2769], ["O", 0.9552, 0.7019, 0.7249], ["O", 0.345, 0.8193, 0.7837], ["O", 0.6348, 0.1243, 0.8056], ["Ga", 0.7342, 0.375, 0.0798], ["O", 0.6331, 0.805, 0.1899], ["O", 0.9525, 0.5874, 0.1489], ["O", 0.6948, 0.424, 0.2198], ["O", 0.5127, 0.1014, 0.0957], ["O", 0.9218, 0.5729, 0.3949], ["Ga", 0.2505, 0.0812, 0.0929], ["Ga", 0.0452, 0.1049, 0.2601], ["O", 0.3457, 0.3878, 0.2574], ["O", 0.6673, 0.2741, 0.9801], ["Ga", 0.3302, 0.466, 0.3899], ["Ga", 0.6144, 0.7436, 0.5838], ["Ga", 0.5112, 0.411, 0.234], ["Si", 0.242, 0.7406, 0.7343], ["Ga", 0.3838, 0.3514, 0.8429], ["Ga", 0.4146, 0.0418, 0.9], ["Ga", 0.0362, 0.6165, 0.8475], ["O", 0.5454, 0.8062, 0.709], ["O", 0.1125, 0.5394, 0.978], ["O", 0.42, 0.6355, 0.9336], ["O", 0.3589, 0.8252, 0.2641], ["O", 0.2677, 0.2407, 0.506], ["O", 0.2915, 0.0094, 0.9719], ["Ga", 0.2759, 0.699, 0.2578], ["O", 0.8138, 0.7411, 0.0453], ["O", 0.8641, 0.4884, 0.6196], ["Ga", 0.9091, 0.9581, 0.4515], ["Ga", 0.7726, 0.3683, 0.5837], ["O", 0.5107, 0.4855, 0.3722], ["O", 0.3711, 0.8404, 0.5256], ["O", 0.0795, 0.5977, 0.5555], ["O", 0.5183, 0.5716, 0.1568], ["Ga", 0.9221, 0.4186, 0.8844], ["Ga", 0.7806, 0.8897, 0.2107], ["O", 0.2153, 0.2407, 0.068], ["Ga", 0.3697, 0.6754, 0.5387], ["Ga", 0.5204, 0.5212, 0.0], ["O", 0.0247, 0.3319, 0.5478], ["O", 0.8846, 0.3835, 0.0485], ["O", 0.8471, 0.1452, 0.9486], ["O", 0.7123, 0.9742, 0.089], ["Si", 0.7585, 0.1088, 0.563], ["O", 0.4323, 0.2067, 0.8964], ["Ga", 0.2717, 0.5947, 0.9609], ["O", 0.6227, 0.7373, 0.9463], ["Ga", 0.4389, 0.8747, 0.3838], ["Ga", 0.0308, 0.9403, 0.0791], ["O", 0.7253, 0.6202, 0.3368], ["Si", 0.3563, 0.2958, 0.5939], ["Si", 0.9713, 0.3462, 0.158], ["O", 0.7863, 0.3657, 0.8144], ["O", 0.7774, 0.2211, 0.637], ["Ga", 0.825, 0.6263, 0.6813], ["O", 0.7076, 0.6113, 0.7763], ["Ga", 0.4207, 0.8943, 0.667], ["Ga", 0.0756, 0.5652, 0.3993], ["O", 0.0349, 0.4745, 0.7766], ["Ga", 0.8407, 0.7099, 0.4069], ["O", 0.3871, 0.4256, 0.5386], ["Ga", 0.4889, 0.765, 0.8615], ["O", 0.1835, 0.6842, 0.8462], ["O", 0.2961, 0.6397, 0.6637], ["O", 0.3265, 0.6248, 0.3966], ["O", 0.8792, 0.7722, 0.2513], ["Ga", 0.9995, 0.1652, 0.9712], ["O", 0.1744, 0.4446, 0.4017], ["O", 0.8938, 0.5761, 0.901], ["Ga", 0.6186, 0.6557, 0.2314], ["O", 0.5786, 0.8347, 0.4547], ["O", 0.7603, 0.2162, 0.183], ["O", 0.4989, 0.9095, 0.9374], ["O", 0.5126, 0.4415, 0.8474], ["Ga", 0.1586, 0.3722, 0.989], ["O", 0.9876, 0.2073, 0.135], ["O", 0.3052, 0.3185, 0.7156], ["O", 0.5099, 0.0131, 0.3495], ["Ga", 0.753, 0.6446, 0.9371], ["O", 0.8516, 0.0139, 0.5802], ["O", 0.0271, 0.7866, 0.0823], ["Ga", 0.6123, 0.8668, 0.0382], ["O", 0.6388, 0.4259, 0.6349], ["O", 0.9519, 0.8056, 0.4791], ["O", 0.6789, 0.5084, 0.9829], ["O", 0.7508, 0.3695, 0.4276], ["Ga", 0.6439, 0.9803, 0.4263], ["O", 0.1362, 0.0131, 0.1753], ["Ga", 0.7405, 0.2167, 0.8549], ["Ga", 0.0192, 0.4626, 0.6223], ["O", 0.9087, 0.9966, 0.1648], ["O", 0.2897, 0.4337, 0.9337], ["O", 0.4271, 0.0327, 0.7318], ["O", 0.2549, 0.6245, 0.1183]]}, "run_times": ["r²SCAN and HSE06 on the channel in our DFT code, 2 runs (3 to 12 atoms): 8 to 30 s each on 16 vCPUs (AMD EPYC, Intel Xeon).", "melt, quench and vibrations of the glass with PET-MAD, 6 runs (125 atoms): 2,671 to 3,158 s each on 4 vCPUs (AMD EPYC).", "r²SCAN relaxation of the glass in our DFT code, 6 runs (125 atoms): 157 to 601 s each on 16 vCPUs (AMD EPYC, Intel Xeon).", "levels of the glass in our DFT code, once with HSE06 and twice with dielectric-dependent PBE0, 6 runs (125 atoms): 372 to 672 s each on 16 vCPUs (AMD EPYC).", "melt and quench of the film with PET-MAD, 16 runs (147 atoms): 2,360 to 4,564 s each on 4 vCPUs (AMD EPYC).", "relaxation of the sheet on the film with PET-MAD and D3, 16 runs (183 atoms): 611 to 953 s each on 4 vCPUs (AMD EPYC).", "r²SCAN+rVV10 relaxation of the stack in our DFT code, 16 runs (183 atoms): 59 to 314 s each on 16 vCPUs (AMD EPYC)."]}